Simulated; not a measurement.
{"formula": "K3Tl2AcO6", "space_group": "C2/m", "property": "band gap", "method": {"name": "HSE06, without phonons or spin–orbit coupling, but for the values that name the coupling", "program": "dft", "known_error": "In our tests on 56 compounds of Tl, Pb or Bi, HSE06 without spin–orbit coupling missed the measured gap by 0.5 eV on average, and was usually too wide."}, "notes": ["The change that spin–orbit coupling makes to the gap is from HSE06 made self-consistent with it.", "In our tests on 16 gaps under 4 eV, HSE06 with the coupling was 0.2 eV narrower than measured on average, and it can be 1 eV narrower in an ionic crystal.", "Coordinates of k are in the reciprocal axes of the conventional cell."], "values": {"band_gap_eV": 2.11, "gap_type": "indirect", "valence_top_at": "zone-boundary point k = (0.5, 0.5, 0)", "conduction_bottom_at": "Γ", "least_direct_gap_eV": 2.36, "least_direct_gap_at": "Γ", "band_gap_with_spin_orbit_eV": 1.88, "least_direct_gap_with_spin_orbit_eV": 2.31}, "structure": {"cell": {"a": 16.159, "b": 3.617, "c": 7.43, "beta": 107.77}, "sites": [["K", "2a", 0, 0, 0], ["K", "4i", 0.3295, 0, 0.6776], ["Tl", "4i", 0.3298, 0, 0.1629], ["Ac", "2c", 0, 0, 0.5], ["O", "4i", 0.1628, 0, 0.62], ["O", "4i", 0.1811, 0, 0.0488], ["O", "4i", 0.4826, 0, 0.2593]], "relaxed_in": "r²SCAN", "starting_structure": "a calculated one from the Alexandria database"}, "ground_state": {"method": "r²SCAN", "program": "dft", "energy_above_hull_meV_per_atom": 45, "band_gap_eV": 1.2, "band_gap_with_spin_orbit_eV": 0.99, "magnetic_order": "none"}, "run_times": {"this_property": ["HSE06 single point with band energies, 2 runs (12 atoms): 23 s (30 k-points, bands at 1 k-point) and 30 s (80 k-points, bands at 4 k-points) on 16 vCPUs (Intel Xeon).", "HSE06+SOC single point with band energies (12 atoms, 30 k-points, bands at 1 k-point): 4.2 min on 32 vCPUs (Intel Xeon).", "Together these used 2.5 vCPU-hours."]}}